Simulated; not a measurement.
{"fragment": "SiH2Cl2", "formula": "SiH2Cl2", "face": "Co(0001)", "about": "Part of a network of reactions for the thermal atomic layer deposition of Co on itself. The slab was cut from the crystal at rev-vdW-DF2's lattice (a = 2.478, c = 4.003 Å), and is 6.0 Å thick, with its lowest 50% of atoms held. It's a magnet in rev-vdW-DF2, with up to 1.7 μB on an atom, and the learned potentials that proposed its structures take no spin. In rev-vdW-DF2's tests of this slab with Cl, CO and an adatom, a finer k-mesh than the energies' moved an energy of adsorption by up to 0.02 eV (1.2%), a wider cell (where the site was the same) by 0.01 eV (0.7%), and more held layers by 0.02 eV (0.9%), where the percentages are of those energies' mean size. r²SCAN+rVV10 makes the clean slab a stronger magnet than rev-vdW-DF2 does (1.80 μB an atom against 1.67), and can stand apart on it: counted from CH₄ and H₂, it puts a C atom 0.67 eV higher, against at most 0.13 on the pure metals without spin.", "method": "Plane-wave PAW DFT. rev-vdW-DF2 made the structures and vibrations, from starts that learned potentials proposed, and r²SCAN+rVV10, optB88-vdW and RPBE are single points on those structures. optB88-vdW is close kin to rev-vdW-DF2, so their agreement shows little, and RPBE has no dispersion, so it binds large fragments too weakly. A star marks what is adsorbed. Each fragment is alone in its cell on a clean face, where a film that grows is crowded and rough. Energies are electronic, with no zero-point energy unless they say so. The slab is Co64, with its lowest 32 atoms held, in a cell of 0.85 nm² by 25 Å, with a dipole correction. Its k-mesh is 2×2 shifted for structures and 3×3 shifted for energies, which are extrapolated from a Gaussian smearing of 0.2 eV. Each energy had a search for lower electronic states. rev-vdW-DF2's also tested for a magnet, and the other methods have spin only where it found one. Free molecules and solids were relaxed in rev-vdW-DF2 too, in cells and meshes of their own, and each method has one cutoff for them and the slab. Atoms count as bonded within 1.22 times the sum of their covalent radii plus 0.1 Å, and hollows of different stacking aren't told apart. Wavenumbers are with the slab held still, so by the reduced mass the stretch of a bond to one of its atoms is too low, by up to about half where that atom is much the lighter.", "search": "The learned potential PET-MAD relaxed 112 starts, which were made by bringing the free molecule down onto the face, so a form that lies behind a barrier isn't among them. It then tried 64 changes to the lowest. Another learned potential relaxed 144 more starts. DFT relaxed 5 of the proposed structures.", "known_errors": ["Against 9 binding energies of H, O and small molecules on Ru, Rh and Ir, derived from measurements, the mean absolute error was 0.33 eV (29% of the mean size) in rev-vdW-DF2, 0.49 (43%) in r²SCAN+rVV10, 0.33 (29%) in optB88-vdW and 0.29 (25%) in RPBE. In rev-vdW-DF2, all of them were too strong. RPBE's error is mostly that of NH₃ and two alkanes, which it binds too weakly or not at all. In rev-vdW-DF2, 7 differences between them of over 0.2 eV (0.61 on average) were 25% off, and 100% had the right sign. So rev-vdW-DF2 missed our pass mark (0.2 eV and 25%, with differences under 50% off and 85% right in sign). Trends between faces are barely tested. No measured case had a halogen, a precursor or a large ligand, or was on Mo or a compound.", "A random 75 early fragments were searched again, about three times as hard and from another seed. In rev-vdW-DF2 that found a state over 0.1 eV lower (3% of a mean formation energy) in 6 of them, by at most 0.8 eV. The larger ones among them had had about 50 to 65 starts on PET-MAD, where later ones have 112."], "first_starts_that_became_something_else_on_PET-MAD": {"SiCl2* + 2 H*": 31, "SiH* + 2 Cl* + H*": 30, "SiCl* + Cl* + 2 H*": 21, "SiHCl* + Cl* + H*": 20}, "outcome": "No minimum was found in which it stays whole. In rev-vdW-DF2 the lowest of its starts relaxed to SiHCl* + Cl* + H*.", "run_times": ["a search for a fragment's poses with the learned potential PET-MAD (69 atoms): 891 s on 16 vCPUs (AMD EPYC).", "relaxations with a learned potential, and not DFT (69 atoms): 31 s on one shared H100.", "rev-vdW-DF2 relaxation of a slab, 6 runs (64 to 69 atoms): 82 to 645 s each on 16 vCPUs (AMD EPYC, Intel Xeon).", "rev-vdW-DF2 single point on a slab, with a search for lower electronic states, 2 runs (64 atoms): 125 to 431 s each on 16 vCPUs (AMD EPYC, Intel Xeon).", "r²SCAN+rVV10 single point on a slab, with a search for lower electronic states (64 atoms): 301 s on 16 vCPUs (AMD EPYC).", "optB88-vdW single point on a slab, with a search for lower electronic states (64 atoms): 136 s on 16 vCPUs (AMD EPYC).", "RPBE single point on a slab, with a search for lower electronic states (64 atoms): 103 s on 16 vCPUs (AMD EPYC)."]}